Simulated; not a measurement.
{"formula": "CsFe2S3", "space_group": "Cmcm", "property": "Bader charges", "method": {"name": "r²SCAN+rVV10, with Bader's analysis of the density", "program": "our DFT code", "known_error": "In our tests on over 100 crystals, our DFT code's and VASP's mean charges of an element differed by 0.01 e in the median, and by about 0.3 e at most, in perchlorates, where our DFT code's match a calculation with all the electrons."}, "notes": ["A Bader charge is not an oxidation state: in a salt it's usually smaller, and in an alloy it also counts how the atoms share the space.", "Our own script averages the atoms' charges, and gives any maximum of the density on a bond between two like atoms of a non-metal or metalloid to those atoms.", "The remaining notes are on the crystal's structure and ground state.", "Without a U, the gap in r²SCAN+rVV10 of a compound with moments on an open d shell can be several times too narrow.", "r²SCAN+rVV10 can choose the wrong magnetic order, or give one to a crystal that really has none."], "values": {"mean_charges_e": {"Cs": 0.83, "Fe": 0.99, "S": -0.94}, "mean_basin_volumes_Å3": {"Cs": 35.9, "Fe": 11.6, "S": 29.9}}, "structure": {"cell": {"a": 9.443, "b": 11.457, "c": 5.501}, "sites": [["Cs", "4c", 0, 0.1656, 0.25], ["Fe", "8e", 0.3594, 0, 0], ["S", "4c", 0, 0.614, 0.25], ["S", "8g", 0.2325, 0.8918, 0.25]], "relaxed_in": "r²SCAN+rVV10", "starting_structure": "a measured one from the Crystallography Open Database"}, "ground_state": {"method": "r²SCAN+rVV10", "program": "our DFT code", "energy_above_hull_meV_per_atom": 0, "magnetic_order": "antiferromagnetic"}, "run_times": {"this_property": ["Our DFT code, r²SCAN+rVV10 single point with Bader charges (24 atoms, 64 k-points, spin-polarised): 68 s on 16 vCPUs (AMD EPYC)."]}}